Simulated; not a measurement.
{"formula": "Pd3ZnIn3", "space_group": "R-3m", "property": "relaxed structure and formation energy", "method": {"name": "r²SCAN", "program": "dft", "known_error": "On alloys and other crystals with few anions or none in our tests, it missed measured formation enthalpies by 0.05 eV per atom and volumes by 1.5% on average. Its competing phases and elements may have used any of our builds. Put on one zero, their energies agreed within 0.13 meV per atom in nine of ten, but about one magnetic run in fifty ended in another state."}, "notes": ["A learned potential took the relaxation's first steps, and DFT finished it. No distortion of lower symmetry was looked for, except any that an order of spins or orbitals brings, so the crystal may be unstable against one.", "The hull is built from a list of measured and predicted phases of these elements, in the same method. Most of those were relaxed by a learned potential and then loosely by DFT, which in a few left the potential's cell as it was.", "In our tests the cohesive energies of 22 transition metals missed by 0.4 eV per atom on average, and a compound carries its elements' errors in proportion.", "The states at the Fermi level are averaged over about 0.1 eV.", "The formation energy is relative to fcc Pd (ferromagnetic in r²SCAN, unlike the real metal; the moments lower that metal by about 10 meV per Pd atom), hcp Zn and tetragonal In.", "Our list of phases has no other structure of this formula, so none was compared."], "values": {"formation_energy_eV_per_atom": -0.462, "energy_above_hull_meV_per_atom": 105, "cohesive_energy_eV_per_atom": 3.46, "band_gap_eV": 0.0, "states_at_fermi_level_per_eV_per_atom": 0.39, "unenhanced_sommerfeld_coefficient_mJ_per_K2_per_mol_of_atoms": 0.91, "density_g_per_cm3": 9.37, "volume_Å3_per_atom": 18.46, "magnetic_order": "none", "dimensions_of_bonding": 3, "is_polar": false, "nearest_neighbours_Å": {"Pd–In": 2.75, "Pd–Zn": 2.75}, "neighbours": {"Pd": "6 In (4 at 2.75 and 2 at 2.79 Å), 2 Zn at 2.75 Å and 4 Pd at 3.18 Å [distorted cuboctahedron]", "Zn": "6 Pd at 2.75 Å and 6 In at 3.18 Å", "In": "6 Pd (4 at 2.75 and 2 at 2.79 Å), 4 In at 3.18 Å and 2 Zn at 3.18 Å"}, "lowest_mixture_of_other_formulas": [{"formula": "Pd2In3", "space_group": "P-3m1", "share_of_atoms": 0.714, "formation_energy_eV_per_atom": -0.556, "structure_is_from": "the Materials Project"}, {"formula": "PdZn", "space_group": "P4/mmm", "share_of_atoms": 0.286, "formation_energy_eV_per_atom": -0.596, "structure_is_from": "the Materials Project"}], "energy_above_that_mixture_meV_per_atom": 105}, "structure": {"cell": {"a": 8.958, "c": 5.578}, "sites": [["Pd", "9d", 0.5, 0, 0.5], ["Zn", "3a", 0, 0, 0], ["In", "9e", 0.5, 0, 0]], "relaxed_in": "r²SCAN", "before_relaxation": {"source": "a calculated one from the Alexandria database", "space_group": "R-3m", "cell": {"a": 9.059, "c": 5.618}, "sites": [["Pd", "9d", 0.5, 0, 0.5], ["Zn", "3a", 0, 0, 0], ["In", "9e", 0.5, 0, 0]]}}, "notes_on_the_results": {"notes": ["No lower state came from starting with parallel spins."]}, "run_times": {"relaxation_and_ground_state": ["The learned potential PET-MAD, first guess at the structure, which DFT may not use (7 atoms): 12 s on 4 vCPUs (AMD EPYC).", "r²SCAN single point, 5 runs (7 atoms): from 8 s (4×4×4 k-mesh, spin-polarised) to 17 s (7×7×7 k-mesh, spin-polarised, light settings) on 4 vCPUs, summing to 62 s.", "r²SCAN relaxation (7 atoms, 7×7×7 k-mesh, 5 steps): 33 s on 4 vCPUs (Intel Xeon).", "r²SCAN relaxation (7 atoms, 9×9×9 k-mesh, 5 steps): 9 s on 16 vCPUs (AMD EPYC).", "r²SCAN single point with band energies (7 atoms, 7×7×7 k-mesh, bands at 189 k-points): 20 s on 4 vCPUs (AMD EPYC).", "Together these used 11 vCPU-minutes."]}}